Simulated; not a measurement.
{"formula": "RbCu2TaSe4", "space_group": "Ama2", "property": "Bader charges", "method": {"name": "r²SCAN+rVV10, with Bader's analysis of the density", "program": "our DFT code", "known_error": "In our tests on over 100 crystals, our DFT code's and VASP's mean charges of an element differed by 0.01 e in the median, and by about 0.3 e at most, in perchlorates, where our DFT code's match a calculation with all the electrons."}, "notes": ["Sites are numbered by element in the order of the structure's list, and are given only where an element's atoms differ by 0.05 e or more.", "A Bader charge is not an oxidation state: in a salt it's usually smaller, and in an alloy it also counts how the atoms share the space.", "Our own script averages the atoms' charges, and gives any maximum of the density on a bond between two like atoms of a non-metal or metalloid to those atoms.", "The values leave out spin–orbit coupling.", "The remaining notes are on the crystal's structure and ground state.", "r²SCAN+rVV10 puts Cu's and Ag's filled d levels too high, so such a compound's gap is typically 0.6 to 1.1 eV too narrow, and can close."], "structure": {"cell": {"a": 7.672, "b": 19.143, "c": 5.663}, "sites": [["Rb", "4b", 0.25, 0.1829, 0], ["Cu", "4a", 0, 0, 0.2634], ["Cu", "4b", 0.25, 0.3944, 0.247], ["Ta", "4b", 0.25, 0.392, 0.7472], ["Se", "4b", 0.25, 0.291, 0.4957], ["Se", "4b", 0.25, 0.4971, 0.4994], ["Se", "8c", 0.0067, 0.1062, 0.4959]], "relaxed_in": "r²SCAN+rVV10", "starting_structure": "a measured one from the Crystallography Open Database"}, "values": {"mean_charges_e": {"Rb": 0.84, "Cu": 0.34, "Ta": 1.71, "Se": -0.81}, "charges_of_unlike_sites_e": {"Se1": -0.93, "Se2": -0.72, "Se3": -0.79}, "mean_basin_volumes_Å3": {"Rb": 29.0, "Cu": 14.6, "Ta": 15.0, "Se": 33.7}}, "ground_state": {"method": "r²SCAN+rVV10", "program": "our DFT code", "energy_above_hull_meV_per_atom": 0, "magnetic_order": "none"}, "run_times": {"this_property": ["Our DFT code, r²SCAN+rVV10 single point with Bader charges (16 atoms, 120 k-points): 28 s on 16 vCPUs (AMD EPYC)."]}}